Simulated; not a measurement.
{"formula": "WSe2", "space_group": "P6_3/mmc", "property": "a dopant's or impurity's charge states, levels and formation energy", "of": {"defect": "I on Se's site"}, "series": ["Guests on Se's site in WSe2 (P6_3/mmc)", "I on Se's site in different crystals"], "results": {"r²SCAN+rVV10": {"method": {"name": "r²SCAN+rVV10 supercell at one k-point, searched from several starting structures in PBEsol, corrected for its size, and set against HSE06's band edges, with the energies of the states that are stable or nearly so from a larger supercell of 114 atoms at four k-points", "program": "VASP 6.6.1 for the supercells and the alignment of the band edges, and our DFT code for the host's permittivities, gap in HSE06 and competing phases, with our own scripts for the search, the relaxations and the size correction", "known_error": "As it's run here, 16 levels of single donors were 0.12 eV from measured ones on average, or 39% of their mean depth. It gave no value for 4 more, which may be the harder ones. The tests of the method as it's run here weren't blind: the calculation, and our rules for which values count, were refined after results on those cases had been seen, though nothing was fitted to them. With earlier builds and no larger supercell, a blind test missed our pass mark on 20 donors, whose depths were 0.15 eV from measured ones on average (75% of the mean depth). Formation energies were checked only for 8 interstitial 3d metals in Si, and were 0.43 eV (16%) from measured ones on average, and mostly too low.", "formation_energies": "They are VASP's, all lowered by 0.01 eV, which is our DFT code's difference from it on single points at a charge of +1, each with its own elements. That is because VASP's PAW files here are lighter."}, "values": {"host_band_gap_in_HSE06_eV": 1.5, "stable_charges": [1, 0], "transition_levels": [{"charges": "+1/0", "above_valence_band_eV": 1.21, "below_conduction_band_eV": 0.29}], "formation_energy_with_fermi_level_at_valence_band_top_eV": {"+1": 1.41, "0": 2.62, "-1": 4.18, "-2": 6.19}, "formation_energy_with_fermi_level_in_mid_gap_eV": 2.16, "growth_for_these_energies": {"favours_the_defect": "most", "chemical_potentials_from_elements_at_0_K_eV": {"I": -1.06, "Se": -0.92}, "in_equilibrium_with": ["I₂ gas at 1000 K and 1 bar", "elemental W"]}, "unpaired_electrons": {"+1": 0, "0": 1}, "capture_of_a_carrier": {"check_of_the_relaxation_energy": {"method": "r²SCAN+rVV10 in VASP, on its own structures, corrected for each cell's size", "in_the_first_supercell_at_one_k_point_eV": 0.04, "in_114_atoms_with_four_k_points_eV": 0.01, "note": "With those four the defect's level is a partly filled band, which can hide a real Jahn–Teller distortion, so that cell's value may itself be too low."}, "charge_before": 0, "captures": "hole", "zero_phonon_line_eV": 1.21, "relaxation_energy_eV": 0.04, "mean_phonon_energy_meV": null, "huang_rhys_factor": null, "classical_barrier_to_nonradiative_capture_eV": null, "emission_peak_if_radiative_eV": 1.17, "emission_width_at_300_K_eV": 0.1}}, "bader_charges": {"method": "Bader's partition of r²SCAN+rVV10's density in our DFT code, on VASP's structures and spins, in units of e. They are usually much smaller than formal charges.", "by_the_cell's_charge": {"+1": {"guest": -0.18, "atom_that_it_replaces": -0.59, "nearest_neighbours": [{"element": "W", "count": 3, "mean_charge": 1.13, "in_the_perfect_crystal": 1.18}]}, "0": {"guest": -0.24, "atom_that_it_replaces": -0.59, "nearest_neighbours": [{"element": "W", "count": 3, "mean_charge": 1.1, "in_the_perfect_crystal": 1.18}, {"element": "Se", "count": 4, "mean_charge": -0.6, "in_the_perfect_crystal": -0.59}]}}}, "second_code": {"method": "Our DFT code repeated the stable states in r²SCAN+rVV10 as single points on VASP's structures and spins, with its own PAW files and its own energies of the elements. It then searched each for a lower electronic state, with the spin free and the atoms held. The structures, the band edges, any change in a larger supercell and any hydrogen-like estimate are taken from the first calculation, so those aren't checked.", "levels_above_valence_band": {"(+1/0)": {"VASP_eV": 1.21, "dft_eV": 1.22, "difference_as_percent_of_the_gap": 0.3}}, "formation_energy_from_the_elements_in_mid_gap": {"VASP_eV": 2.03, "dft_eV": 2.02, "difference_as_percent": -0.5}, "search_by_charge": {"+1": "It found no state more than 0.05 eV lower.", "0": "It found no state more than 0.05 eV lower."}}, "g0w0": {"method": "Our DFT code ran G₀W₀ from r²SCAN, without spin–orbit coupling, on the host's own cell, with a k-mesh of 5×5×2, and on the defect's closed shells, with the supercell's 54 sites and one k-point. A closed shell's quasiparticle gives the level with the atoms held, and our own code corrects that for the cell's size, taking its charge as a point. It also adds the change that treating the layers as dielectric slabs makes to r²SCAN+rVV10's level in that cell. VASP's energy of the relaxation that follows is added where an electron leaves, and subtracted where one arrives. A level that takes several electrons at once is the mean of its steps. These levels weren't converged in the cell's size or checked against measurements, and a d or f level can depend strongly on the functional from which G₀W₀ starts.", "host's_gap_eV": 1.48, "levels": {"(+1/0)": {"r²SCAN+rVV10's_level_as_percent_of_HSE06's_gap": 81, "G₀W₀'s_level_above_its_valence_band_eV": 1.22, "as_percent_of_its_gap": 82, "steps": [{"from_charge": 1, "to_charge": 0, "G₀W₀'s_level_with_the_atoms_held_eV": 1.33, "r²SCAN+rVV10's_relaxation_energy_eV": 0.07, "change_in_a_larger_supercell_eV": -0.05}]}}}}, "HSE06": {"method": {"name": "HSE06 supercell at one k-point, with the atoms relaxed from where r²SCAN+rVV10 left them after a search in PBEsol, and corrected for its size, with r²SCAN+rVV10's changes of energy in a larger supercell of 114 atoms at four k-points", "program": "Our DFT code, after the semilocal runs in VASP 6.6.1, with our own scripts for the search, the relaxations and the size correction", "known_error": "As it's run here, 19 levels of single donors were 0.10 eV from measured ones on average, or 32% of their mean depth. It gave no value for 1 more, which may be the harder ones. The tests of the method as it's run here weren't blind: the calculation, and our rules for which values count, were refined after results on those cases had been seen, though nothing was fitted to them. With an earlier build of VASP, no larger supercell and the atoms held, a blind test missed our pass mark on 20 donors, whose depths were 0.13 eV from measured ones on average (59% of the mean depth)."}, "values": {"host_band_gap_eV": 1.51, "stable_charges": [1, 0], "transition_levels": [{"charges": "+1/0", "above_valence_band_eV": 1.25, "below_conduction_band_eV": 0.27}], "capture_of_a_carrier": {"check_of_the_relaxation_energy": {"method": "r²SCAN+rVV10 in VASP, on its own structures, corrected for each cell's size", "in_the_first_supercell_at_one_k_point_eV": 0.04, "in_114_atoms_with_four_k_points_eV": 0.01, "note": "With those four the defect's level is a partly filled band, which can hide a real Jahn–Teller distortion, so that cell's value may itself be too low."}, "charge_before": 0, "captures": "hole", "zero_phonon_line_eV": 1.25, "relaxation_energy_eV": 0.07, "mean_phonon_energy_meV": null, "huang_rhys_factor": null, "classical_barrier_to_nonradiative_capture_eV": null, "emission_peak_if_radiative_eV": 1.17, "emission_width_at_300_K_eV": 0.14}}}, "DD-RSH-CAM": {"method": {"name": "DD-RSH-CAM supercell at one k-point, with the atoms relaxed from where r²SCAN+rVV10 left them after a search in PBEsol, and corrected for its size, with r²SCAN+rVV10's changes of energy in a larger supercell of 114 atoms at four k-points", "program": "Our DFT code, after the semilocal runs in VASP 6.6.1, with our own scripts for the search, the relaxations and the size correction", "known_error": "As it's run here, 20 levels of single donors were 0.15 eV from measured ones on average, or 50% of their mean depth, and mostly too deep. The tests of the method as it's run here weren't blind: the calculation, and our rules for which values count, were refined after results on those cases had been seen, though nothing was fitted to them. With an earlier build of VASP, no larger supercell and the atoms held, a blind test missed our pass mark on 17 donors, whose depths were 0.19 eV from measured ones on average (79% of the mean depth)."}, "values": {"host_band_gap_eV": 1.51, "stable_charges": [1, 0], "transition_levels": [{"charges": "+1/0", "above_valence_band_eV": 1.24, "below_conduction_band_eV": 0.27}], "capture_of_a_carrier": {"check_of_the_relaxation_energy": {"method": "r²SCAN+rVV10 in VASP, on its own structures, corrected for each cell's size", "in_the_first_supercell_at_one_k_point_eV": 0.04, "in_114_atoms_with_four_k_points_eV": 0.01, "note": "With those four the defect's level is a partly filled band, which can hide a real Jahn–Teller distortion, so that cell's value may itself be too low."}, "charge_before": 0, "captures": "hole", "zero_phonon_line_eV": 1.24, "relaxation_energy_eV": 0.07, "mean_phonon_energy_meV": null, "huang_rhys_factor": null, "classical_barrier_to_nonradiative_capture_eV": null, "emission_peak_if_radiative_eV": 1.17, "emission_width_at_300_K_eV": 0.14}}}}, "agreement": "The functionals r²SCAN+rVV10, HSE06 and DD-RSH-CAM agree that this defect can turn positive (a donor level), and that it is stable at a charge of +1 and 0. A level counts here however deep it is, and needn't dope the crystal. The one level that can be compared is (+1/0): r²SCAN+rVV10, HSE06 and DD-RSH-CAM put it 81%, 83% and 82% of the way up their gaps, and differ by 2% of the gap. These results aren't independent: the hybrids start from r²SCAN+rVV10's structures and spins, or from each other's, and try no other charge, and r²SCAN+rVV10 takes HSE06's band edges.", "formation_energy_from_the_elements_in_mid_gap": {"about": "The guest comes from its element at 0 K, and any atom that it replaces returns to its own, so no compound limits their chemical potentials. The Fermi level is in the middle of HSE06's gap, and each method has its own lowest charge there. The elements have r²SCAN's structures and magnetic orders in each method, but for weak moments and moves worth under 0.05 eV, and any change that r²SCAN found in a larger supercell is added in each. Unless it's noted otherwise, the r²SCAN and rev-vdW-DF2 values are VASP's, shifted by our DFT code's difference from it on single points in r²SCAN. The HSE06 value comes from the same code and supercells as its levels, with no dispersion forces. The rev-vdW-DF2 value comes from single points in VASP on r²SCAN's structures and spins, at each charge within 0.5 eV of the lowest in r²SCAN. HSE06's and rev-vdW-DF2's formation energies haven't been checked against measurements.", "r²SCAN+rVV10": {"program": "VASP, shifted towards our DFT code", "charge": 1, "energy_eV": 2.02}, "HSE06": {"program": "our DFT code", "charge": 1, "energy_eV": 2.12, "by_charge_with_fermi_level_at_valence_band_top_eV": {"+1": 1.36, "0": 2.61}}, "rev-vdW-DF2": {"program": "VASP, shifted towards our DFT code", "charge": 1, "energy_eV": 1.86}, "agreement": {"on_the_sign": "they agree", "spread_eV": 0.26, "spread_as_percent_of_the_mean_size": 13}}, "explaining_quantities": {"about": "These are for the first supercell, and the charges that came out stable, except those whose energy is only an estimate. Each functional relaxes from the last one's structure, and stops once it's predicted to gain under 8 meV more (16 in r²SCAN, after its first step), so distances may be a few hundredths of an Å off its own minimum, or still the last one's. One k-point can split bonds that should be equal, by as much as 6% for a soft centre in a narrow gap, and so a splitting of that size doesn't show a real distortion. A guest's move off its site may be false too. Orbitals are Kohn–Sham ones at the supercell's one k-point, which misses the band edges, and count from that functional's own valence-band top with no correction for the cell's charge, so they aren't transition levels. The nearest atoms needn't all be bonded.", "host_band_edges_on_r²SCAN+rVV10's_structure_with_the_mean_potentials_aligned": {"r²SCAN+rVV10": {"valence_band_top_eV": 0.0, "conduction_band_bottom_eV": 1.12}, "HSE06": {"valence_band_top_eV": -0.2, "conduction_band_bottom_eV": 1.3}}, "host_static_permittivity_in_r²SCAN_principal_values": [6.3, 14.6, 14.6], "r²SCAN+rVV10": {"moments_and_shares": "within VASP's atomic spheres", "nearest_atoms_of_the_replaced_atom_Å": {"W": [2.52, 2.53, 2.53]}, "by_charge": {"+1": {"no_atom_moved_in_this_functional": true, "nearest_atoms_Å": {"W": [2.71, 2.72, 2.72], "Se": [3.34, 3.34, 3.34, 3.34, 3.34, 3.34]}, "guest_off_its_site_Å": 0.23, "largest_move_of_a_host_atom_Å": 0.04, "the_cell's_moment_μB": 0, "highest_filled_orbital": {"eV": -0.31, "percent_on_the_guest": 0}, "lowest_empty_orbital": {"eV": 1.11, "percent_on_the_guest": 6}}, "0": {"no_atom_moved_in_this_functional": true, "nearest_atoms_Å": {"W": [2.74, 2.77, 2.78], "Se": [3.32, 3.33, 3.33, 3.33, 3.36, 3.36]}, "guest_off_its_site_Å": 0.27, "largest_move_of_a_host_atom_Å": 0.07, "the_cell's_moment_μB": 1, "moment_on_the_guest_μB": 0.05, "highest_filled_orbital": {"eV": 1.12, "percent_on_the_guest": 7}, "lowest_empty_orbital": {"eV": 1.32, "percent_on_the_guest": 6}}}}, "HSE06": {"moments_and_shares": "Hirshfeld's and Voronoi's, in our DFT code", "nearest_atoms_of_the_replaced_atom_Å": {"W": [2.52, 2.52, 2.52]}, "by_charge": {"+1": {"no_atom_moved_in_this_functional": true, "nearest_atoms_Å": {"W": [2.7, 2.71, 2.71], "Se": [3.34, 3.34, 3.34, 3.34, 3.34, 3.34]}, "guest_off_its_site_Å": 0.23, "largest_move_of_a_host_atom_Å": 0.04, "the_cell's_moment_μB": 0, "highest_filled_orbital": {"eV": -0.35, "percent_on_the_guest": 0}, "lowest_empty_orbital": {"eV": 1.52, "percent_on_the_guest": 8}}, "0": {"nearest_atoms_Å": {"W": [2.74, 2.79, 2.81], "Se": [3.32, 3.33, 3.33, 3.34, 3.36, 3.36]}, "guest_off_its_site_Å": 0.27, "largest_move_of_a_host_atom_Å": 0.09, "the_cell's_moment_μB": 1, "moment_on_the_guest_μB": 0.1, "highest_filled_orbital": {"eV": 1.14, "percent_on_the_guest": 11}, "lowest_empty_orbital": {"eV": 1.76, "percent_on_the_guest": 8}}}}, "DD-RSH-CAM": {"moments_and_shares": "Hirshfeld's and Voronoi's, in our DFT code", "nearest_atoms_of_the_replaced_atom_Å": {"W": [2.52, 2.52, 2.52]}, "by_charge": {"+1": {"nearest_atoms_Å": {"W": [2.71, 2.72, 2.72], "Se": [3.34, 3.34, 3.34, 3.34, 3.34, 3.34]}, "guest_off_its_site_Å": 0.24, "largest_move_of_a_host_atom_Å": 0.05, "the_cell's_moment_μB": 0, "highest_filled_orbital": {"eV": -0.34, "percent_on_the_guest": 0}, "lowest_empty_orbital": {"eV": 1.52, "percent_on_the_guest": 8}}, "0": {"nearest_atoms_Å": {"W": [2.74, 2.79, 2.8], "Se": [3.32, 3.33, 3.33, 3.34, 3.36, 3.36]}, "guest_off_its_site_Å": 0.28, "largest_move_of_a_host_atom_Å": 0.09, "the_cell's_moment_μB": 1, "moment_on_the_guest_μB": 0.1, "highest_filled_orbital": {"eV": 1.11, "percent_on_the_guest": 11}, "lowest_empty_orbital": {"eV": 1.75, "percent_on_the_guest": 8}}}}}, "structure": {"host": {"relaxed_in": "r²SCAN+rVV10", "relaxed_by": "our DFT code", "cell": {"a": 3.3, "c": 13.151}, "sites": [["W", "2c", "1/3", "2/3", 0.25], ["Se", "4f", "1/3", "2/3", 0.6234]], "starting_structure": "a measured one from the Crystallography Open Database"}, "defect_in_r²SCAN+rVV10": {"supercell_vectors_Å": [[9.9, 0.0, 0.0], [4.95, 8.574, 0.0], [0.0, 0.0, 13.151]], "the_16_nearest_atoms_from_the_guest_by_charge_Å": {"+1": [["W", -1.68, -0.97, 1.89], ["W", 1.69, -0.97, 1.89], ["W", 0.0, 1.95, 1.89], ["Se", 3.33, 0.0, 0.24], ["Se", 1.67, 2.88, 0.24], ["Se", -3.33, 0.0, 0.24], ["Se", -1.67, -2.89, 0.24], ["Se", -1.67, 2.89, 0.23], ["Se", 1.67, -2.89, 0.23], ["Se", 0.0, 0.0, 3.5], ["Se", -1.65, -0.95, -3.04], ["Se", 1.66, -0.95, -3.04], ["Se", 0.0, 1.92, -3.04], ["W", 0.01, -3.8, 1.9], ["W", -3.28, 1.91, 1.9], ["W", 3.3, 1.91, 1.91]], "0": [["W", 0.01, 1.94, 1.93], ["W", 1.7, -1.0, 1.95], ["W", -1.7, -1.0, 1.96], ["Se", 1.67, 2.86, 0.28], ["Se", 3.31, -0.02, 0.29], ["Se", -1.67, 2.86, 0.28], ["Se", -3.32, -0.03, 0.28], ["Se", -1.68, -2.9, 0.28], ["Se", 1.67, -2.9, 0.28], ["Se", 0.0, 1.89, -3.0], ["Se", 0.0, -0.02, 3.55], ["Se", -1.65, -0.98, -3.0], ["Se", 1.66, -0.98, -3.0], ["W", -3.28, 1.86, 1.96], ["W", 0.0, -3.79, 1.95], ["W", 3.29, 1.88, 1.95]]}}}, "notes": {"on all the methods": ["Charges from +1 to −3 were calculated, in a supercell of 54 atoms whose images lie 9.9 Å apart. There, at one mean-value k-point, away from Γ, VASP relaxed 35 defect structures with PBEsol, and then, with r²SCAN+rVV10, the best at each charge that the defect held. A relaxation stops, often at its first step in the second functional, once it is predicted to gain under 4 meV more in the first or 8 meV in the second (16 after its first step), and that gain is counted. One that runs out of steps may have up to 50 meV left. The size correction (after Kumagai and Oba) uses a static permittivity of 6.4 to 14.6 by axis. That correction takes the crystal as uniform, and served for the search's comparisons of sites, structures and spins in PBEsol and r²SCAN+rVV10, and for relaxation energies. For the formation energies and levels it was then replaced, in each functional and supercell, by a like correction for a Gaussian charge in a stack of dielectric slabs, one for each layer, with 0.7 Å of vacuum between them and the same overall permittivities. That includes a dipole across the nearest gap between layers, whose size was matched to the far atoms' potentials. None of the tests against measurements used the slabs. Of the structures in PBEsol, 20 began from random distortions, at charges of +1, 0 and −1. Where PBEsol left other forms near the best there, the lowest few were relaxed in r²SCAN+rVV10 too. That stage found no clearly lower state that is counted. That gave a lower state, in the first supercell by 0.35 eV at −1 (from 0 to 2 μB).", "Each layer's mean position in its plane was held, since in a supercell one defect can make whole layers slide, as it couldn't in a large crystal.", "Only the nearest neighbours are listed, so longer bonds may be left out.", "Every value leaves out spin–orbit coupling, which in r²SCAN+rVV10 narrows the host's gap by 0.08 eV (7%).", "The host was relaxed with its symmetry kept. On a coarser k-mesh that both codes took, VASP's gap with the supercell's PAW files differs from our DFT code's in HSE06 by +0.019 eV (+1.3%), and in DD-RSH-CAM by +0.040 eV (+2.7%).", "DD-RSH-CAM's share of exact exchange comes from the electronic permittivity in r²SCAN, and wasn't made self-consistent. Fitted to the screening in the random-phase approximation on r²SCAN's bands, its inverse range is 1.36 Å⁻¹.", "The search can still miss a lower structure. In 91 settled defects of a random sample, twelve further random starting structures at each charge that they held lowered the least energy at some Fermi level by over 0.1 eV in 11, in r²SCAN's first supercell. The median of those falls was 0.4 eV (17% of the gap), and the largest 1.9 eV. Counting unstable charges too, 27 of 424 states fell by over 0.1 eV. This record's values include no such further random structures.", "To scale any error here, 0.1 eV is 6.7% of this crystal's gap in HSE06. The tests and other runs of ours that the methods' notes cite mostly used earlier builds of the programs."], "on r²SCAN+rVV10": ["Aligned by the mean electrostatic potential, HSE06's valence-band top lies 0.20 eV below r²SCAN+rVV10's, and its conduction-band bottom 0.18 eV above r²SCAN+rVV10's, whose gap is 1.12 eV with the supercell's settings. Unless it is said below, a deep level stays put while those edges move, so its depth changes by that edge's shift.", "With r²SCAN+rVV10, VASP also relaxed the states that are stable or nearly so in a larger supercell, of 114 atoms whose images lie 14.4 Å apart, and corrected them likewise. That changed their energies by −0.02 eV at +1 and −0.07 eV at 0. In that cell they and the perfect crystal were last relaxed with four k-points in place of one, which by itself changed their energies by up to 0.03 eV. One more state was run in that cell, but at a charge of −1, a carrier that was held in the first cell didn't stay localised there by our test, which can be too strict, so its energy is less sure. The results include those changes, while the structures and the relaxation that follows a capture are the first cell's. Any other charge takes the change of the nearest one that was repeated. Counting from the valence-band top, the first cell alone gave (+1/0) at 1.26 eV.", "Where one more hole or electron leaves the structure and the other spins much as they were, the number of such carriers that are taken to move with their band edge grows by at most one, and beyond the stable charges it doesn't fall. ", "No negative state was found to be stable in the gap (though the crossing (0/−1) lies only 0.05 eV inside the conduction band).", "At a charge of +1, it has 3 W at 2.72 Å, where Se had 3 W at 2.53 Å. At a charge of 0, with one unpaired electron and 52% of the atoms' spin on two W, it has 3 W at 2.74 to 2.78 Å and 4 Se at 3.33 Å, where Se had 3 W at 2.53 Å and 4 Se at 3.30 Å, and lies 0.3 Å off the site.", "At a charge of 0 the defect can capture a hole from the valence-band top, which frees 1.21 eV. The atoms then move, by 1.2 amu^½ Å in mass-weighted distance, and give 0.04 eV to phonons, so the emission peaks at 1.17 eV. They relax too little within the cell for the phonons' energy to be told from noise, but by a classical estimate the band is 0.10 eV wide at half its height at 300 K. As it came, that energy is 21 meV, for a Huang–Rhys factor of 1.8, which is only for information. The two states' parabolas cross 9.3 eV up, which is the classical barrier to capture without light. Any error in HSE06's gap passes into these energies. With so little relaxation the barrier can't be told from noise either. In our tests of an earlier version of this method in GaN, emission peaks were 0.15 to 0.9 eV too low, or 4 to 26% of its gap.", "These further numbers aren't settled. At a charge of 0 the search for a trapped electron found one that is bound by 0.19 eV, but only 24% of it lies on its leading atom. The distortion that traps the electron costs 0.06 eV, so that its light would peak at 1.26 eV.", "With the Fermi level at the valence-band top, the formation energy is 8.42 eV at a charge of −3. By these runs that charge is never stable, and in a larger cell the defect may not keep it.", "I₂ is taken as no richer than at 1000 K and 1 bar, and all else is at 0 K.", "At a charge of −2, where it isn't stable, the last carriers may be the band's own, which only so small a cell holds near the defect.", "The chemical potentials rest on energies at 0 K in r²SCAN+rVV10, by our DFT code, of the elements, the host and any competing phases, each relaxed within its symmetry and searched for lower magnetic states in small cells. Those phases were picked from lists of known and predicted crystals by earlier calculations and learned potentials' estimates, so one may have been missed. Unmeasured cells that seem to be only the host with a little of the guest weren't counted."], "on HSE06": ["Our DFT code then relaxed the perfect cell and six of the defect's structures in HSE06, on the same lattice but without dispersion forces. The perfect cell's atoms moved by up to 0.01 Å, which gained 0.03 eV, and the defect's structures were given the same moves beforehand. The valence-band top and the gap of 1.51 eV are HSE06's by our DFT code for the crystal's own cell, whose atoms were relaxed likewise, but on a k-mesh and with its symmetry kept. That widened the gap by 0.01 eV.", "At each structure's end our DFT code searched for a lower electronic state, with the net spin free. The atoms were held in that search, so it can miss a state that is lower only once they have moved. At a charge of −3 the state that counts is that search's, with opposed moments and no net spin, and lies 0.12 eV below the state with no net spin from which the search began, which is part of its gain on relaxing.", "With r²SCAN+rVV10, VASP also relaxed the states that are stable or nearly so in a larger supercell, of 114 atoms whose images lie 14.4 Å apart, and corrected them likewise. That changed their energies by −0.02 eV at +1 and −0.07 eV at 0. In that cell they and the perfect crystal were last relaxed with four k-points in place of one, which by itself changed their energies by up to 0.03 eV. One more state was run in that cell, but at a charge of −1, a carrier that was held in the first cell didn't stay localised there by our test, which can be too strict, so its energy is less sure. HSE06 wasn't run in that cell, and its energies at those charges are given the same changes. Any other charge takes the change of the nearest one that was repeated.", "As the Fermi level rises through the gap, the defect's charge goes from +1 to 0. (+1/0) lies 1.25 eV above the valence-band top and 0.27 eV below the conduction-band bottom. No negative state was found to be stable in the gap (though the crossing (0/−1) lies only 0.07 eV inside the conduction band).", "Counting from the valence-band top, the study from r²SCAN+rVV10's energies, in HSE06's gap of 1.50 eV on r²SCAN's structure, has (+1/0) at 1.21 eV.", "At a charge of +1, it has 3 W at 2.71 Å, where Se had 3 W at 2.52 Å. At a charge of 0, with one unpaired electron and 53% of the atoms' spin on two W, it has 3 W at 2.74 to 2.81 Å and 4 Se at 3.33 Å, where Se had 3 W at 2.52 Å and 4 Se at 3.30 Å, and lies 0.3 Å off the site.", "The defect's own relaxation in HSE06 gained 0.00 eV at +1, 0.01 eV at 0, 0.02 eV at −1, 0.02 eV at −2 and 0.13 eV at −3.", "At a charge of 0 the defect can capture a hole from the valence-band top, which frees 1.25 eV. The atoms then move, by 1.4 amu^½ Å in mass-weighted distance, and give 0.07 eV to phonons, so the emission peaks at 1.17 eV. They relax too little within the cell for the phonons' energy to be told from noise, but by a classical estimate the band is 0.14 eV wide at half its height at 300 K. As it came, that energy is 22 meV, for a Huang–Rhys factor of 3.2, which is only for information. The two states' parabolas cross 4.8 eV up, which is the classical barrier to capture without light. Any error in HSE06's gap passes into these energies. With so little relaxation the barrier can't be told from noise either. This hybrid's light, as it's calculated here, wasn't checked against measurement."], "on DD-RSH-CAM": ["Our DFT code then relaxed the perfect cell and six of the defect's structures in DD-RSH-CAM, on the same lattice but without dispersion forces. The perfect cell's atoms moved by up to 0.01 Å, which gained 0.02 eV, and the defect's structures were given the same moves beforehand. The valence-band top and the gap of 1.51 eV are DD-RSH-CAM's by our DFT code for the crystal's own cell, whose atoms were relaxed likewise, but on a k-mesh and with its symmetry kept. That widened the gap by 0.01 eV. DD-RSH-CAM's share of exact exchange falls from 100% at short range to 8% at long range, which is the inverse of the crystal's electronic permittivity, and is half way between at 0.4 Å. Where a band edge is made of d levels whose shell isn't full, DD-RSH-CAM's gap can be far too wide: by 1 to 3 eV in the monoxides from MnO to NiO (Liu et al., 2020, J. Phys.: Condens. Matter 32, 015502). In our tests it is 0.7 eV too wide in TiO₂, whose shell is empty, and in LiCoO₂, whose cobalt has no moment, it is 6.5 eV where HSE06 gives 4.2.", "At each structure's end our DFT code searched for a lower electronic state, with the net spin free. The atoms were held in that search, so it can miss a state that is lower only once they have moved. For the states that count it found none more than 0.03 eV lower.", "With r²SCAN+rVV10, VASP also relaxed the states that are stable or nearly so in a larger supercell, of 114 atoms whose images lie 14.4 Å apart, and corrected them likewise. That changed their energies by −0.02 eV at +1 and −0.07 eV at 0. In that cell they and the perfect crystal were last relaxed with four k-points in place of one, which by itself changed their energies by up to 0.03 eV. One more state was run in that cell, but at a charge of −1, a carrier that was held in the first cell didn't stay localised there by our test, which can be too strict, so its energy is less sure. DD-RSH-CAM wasn't run in that cell, and its energies at those charges are given the same changes. Any other charge takes the change of the nearest one that was repeated.", "As the Fermi level rises through the gap, the defect's charge goes from +1 to 0. (+1/0) lies 1.24 eV above the valence-band top and 0.27 eV below the conduction-band bottom. No negative state was found to be stable in the gap (though the crossing (0/−1) lies only 0.05 eV inside the conduction band).", "Counting from the valence-band top, the study from r²SCAN+rVV10's energies, in HSE06's gap of 1.5 eV, has (+1/0) at 1.21 eV. That puts (+1/0) 0.29 eV below HSE06's conduction-band bottom.", "At a charge of +1, it has 3 W at 2.72 Å, where Se had 3 W at 2.52 Å. At a charge of 0, with one unpaired electron and 52% of the atoms' spin on two W, it has 3 W at 2.74 to 2.80 Å and 4 Se at 3.33 Å, where Se had 3 W at 2.52 Å and 4 Se at 3.30 Å, and lies 0.3 Å off the site.", "The defect's own relaxation in DD-RSH-CAM gained 0.00 eV at +1, 0.01 eV at 0, 0.01 eV at −1, 0.02 eV at −2 and 0.01 eV at −3.", "At a charge of 0 the defect can capture a hole from the valence-band top, which frees 1.24 eV. The atoms then move, by 1.3 amu^½ Å in mass-weighted distance, and give 0.07 eV to phonons, so the emission peaks at 1.17 eV. They relax too little within the cell for the phonons' energy to be told from noise, but by a classical estimate the band is 0.14 eV wide at half its height at 300 K. As it came, that energy is 22 meV, for a Huang–Rhys factor of 3.0, which is only for information. The two states' parabolas cross 5.2 eV up, which is the classical barrier to capture without light. Any error in DD-RSH-CAM's gap passes into these energies. With so little relaxation the barrier can't be told from noise either. This hybrid's light, as it's calculated here, wasn't checked against measurement."]}, "run_times": ["HSE06 single point, with a search for lower states, in our DFT code (54 atoms): 301 s on 8 vCPUs (AMD EPYC).", "HSE06 relaxation, with a search for lower states, in our DFT code, 7 runs (54 atoms): 198 to 2,403 s each on 8 vCPUs (AMD EPYC, Intel Xeon).", "HSE06 band edges of the host in our DFT code (6 atoms): 7 s on 16 vCPUs (AMD EPYC).", "HSE06 relaxation of the host's own cell in our DFT code (6 atoms): 26 s on 8 vCPUs (Intel Xeon).", "HSE06 band edges of the host in our DFT code (6 atoms): 41 s on 8 vCPUs (Intel Xeon).", "DD-RSH-CAM single point, with a search for lower states, in our DFT code (54 atoms): 548 s on 8 vCPUs (AMD EPYC).", "DD-RSH-CAM relaxation, with a search for lower states, in our DFT code, 7 runs (54 atoms): 205 to 2,245 s each on 8 vCPUs (AMD EPYC, Intel Xeon).", "DD-RSH-CAM band edges of the host in our DFT code (6 atoms): 7 s on 16 vCPUs (AMD EPYC).", "DD-RSH-CAM relaxation of the host's own cell in our DFT code (6 atoms): 17 s on 8 vCPUs (Intel Xeon).", "DD-RSH-CAM band edges of the host in our DFT code (6 atoms): 17 s on 8 vCPUs (AMD EPYC).", "HSE06 single point, with a search for lower states, in our DFT code (54 atoms): 11 s on one H200.", "DD-RSH-CAM single point, with a search for lower states, in our DFT code (54 atoms): 14 s on one H200.", "HSE06 single point of a reference in our DFT code, 2 runs (3 to 4 atoms): 25 to 36 s each on 8 vCPUs (Intel Xeon).", "r²SCAN+rVV10 single point, with a search for lower states, in our DFT code, 3 runs (54 atoms): 106 to 150 s each on 8 vCPUs (AMD EPYC, Intel Xeon).", "r²SCAN+rVV10 single point of a reference in our DFT code, 2 runs (3 to 4 atoms): 3 to 4 s each on 8 vCPUs (AMD EPYC).", "G₀W₀ of the host in our DFT code (6 atoms): 12 s on 16 vCPUs (AMD EPYC).", "G₀W₀ of a doped supercell in our DFT code (54 atoms): 60 s on 16 vCPUs (AMD EPYC)."]}